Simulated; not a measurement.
{"formula": "CaTiTa(PO4)3", "space_group": "R3c", "property": "orbital make-up of the electronic states", "method": {"name": "r²SCAN+U (U = 1.4 eV on Ti), with Löwdin's projections of the states", "program": "our DFT code", "known_error": "In our tests on eleven compounds of Cr to Ni, VASP's U, which acts on other orbitals than our DFT code's, gave the d states 1 to 9 points more of the valence edge, in one made the lowest empty state another band's, and moved the d states' centre up by up to 0.4 eV and the anion's p down by up to 0.6 in the five where those were compared, while another choice of orbitals often changes a share by 10 to 60% of itself."}, "notes": ["Our DFT code projects the states on free atoms' orbitals, made orthogonal by Löwdin's method, and our own script averages over energy, so counts and shares are approximate.", "A shell's centre is the mean energy of the middle 80% of its filled states, over all its element's atoms, and its marks are the means around their 10% and 90% points. Its count includes its share of the bonds, so a formally empty shell has one too.", "What a shell has below the lowest energy that is counted, as in the 2s bands of N, O and F, is left out, so its count can be short.", "Energies are from the valence-band top, and states are counted down to −12 eV. A shell may have gaps between its marks, so its centre is a mean and needn't be a level. Weight in a distant band can pull a mark far out, and the centre too.", "The U lowers the filled states of the shell that it acts on and raises the empty ones, so these figures depend on its size.", "The shares of the highest filled and the lowest empty state are means over any states that are degenerate with them. Those within 0.3 eV can differ, since a flatter band nearby can outweigh that state.", "The rest of the states lies in shells that aren't named, such as most elements' outer s, or in no orbital, as between the atoms. Most metals' empty p shells aren't projected on, so their neighbours' counts and shares take in part of that weight.", "The empty d shell of Ca is projected on for the shares, and not for the counts.", "The d shell of Ca is wide enough to take in part of the neighbours' states, so its weight in the filled states can be too high.", "These states are calculated without spin–orbit coupling, which would split Ta 5d.", "The remaining notes are on the crystal's structure and ground state.", "The magnetic orders were compared without spin–orbit coupling, which is strong on Ta, and can change which is lowest.", "r²SCAN+U can choose the wrong magnetic order, or give one to a crystal that really has none."], "caution": "The crystal's structure or ground state is in some doubt; see the notes after the results.", "values": {"filled_shells": {"Ti 3d": {"electrons_per_atom": 2.1, "centre_eV": -4.47, "lower_mark_eV": -9.3, "upper_mark_eV": -1.1}, "Ta 5d": {"electrons_per_atom": 2.6, "centre_eV": -5.63, "lower_mark_eV": -10.4, "upper_mark_eV": 0.0}, "P 3p": {"electrons_per_atom": 1.0, "centre_eV": -8.81, "lower_mark_eV": -9.9, "upper_mark_eV": -6.1}, "O 2p": {"electrons_per_atom": 4.9, "centre_eV": -6.49, "lower_mark_eV": -9.7, "upper_mark_eV": -4.3}}, "shares_within_0.3_eV_of_the_valence_band_top_percent": {"Ta 5d": 74, "O 2p": 14, "Ca 3d": 2, "P 3p": 2, "Ti 3d": 1, "the rest": 7}, "shares_within_0.3_eV_of_the_conduction_band_bottom_percent": {"Ti 3d": 43, "Ta 5d": 38, "O 2p": 11, "P 3p": 3, "the rest": 4}, "shares_of_the_highest_filled_state_percent": {"Ta 5d": 74, "O 2p": 15, "Ca 3d": 2, "P 3p": 2, "Ti 3d": 1, "the rest": 6}, "shares_of_the_lowest_empty_state_percent": {"Ti 3d": 44, "Ta 5d": 38, "O 2p": 8, "P 3p": 4, "the rest": 5}}, "structure": {"cell": {"a": 8.803, "c": 21.59}, "sites": [["Ca", "6a", 0, 0, -0.0009], ["Ti", "6a", 0, 0, 0.1435], ["Ta", "6a", 0, 0, 0.3521], ["P", "18b", 0.0026, 0.2937, 0.2467], ["O", "18b", 0.0072, 0.1993, 0.189], ["O", "18b", 0.0212, 0.1901, 0.9145], ["O", "18b", 0.14, 0.4645, 0.9734], ["O", "18b", 0.1642, 0.4774, 0.247]], "relaxed_in": "r²SCAN+U (U = 1.4 eV on Ti)", "starting_structure": "a calculated one from the Materials Project"}, "ground_state": {"method": "r²SCAN+U", "program": "our DFT code", "energy_above_hull_meV_per_atom": 65, "magnetic_order": "antiferromagnetic"}, "notes_on_the_results": {"notes": ["The remaining notes are on the crystal's structure and ground state.", "The electrons with a U may settle in several states, and this is the lowest that a search found in this cell.", "The crystal has moments on Ta, which has no U, and in our tests on such compounds the gap in r²SCAN+U was typically a third of HSE06's."]}, "run_times": {"this_property": ["Our DFT code, r²SCAN+U single point with density of states, 2 runs (72 atoms, 48 k-points, 245-point k-mesh for the density of states, spin-polarised): 16 to 17 min each on 16 vCPUs (AMD EPYC).", "Of these, the runs added for the analysis of the shells (methods run: r²SCAN+U) used 4.2 vCPU-hours.", "Of these, the runs added for the analysis of the band edges (methods run: r²SCAN+U) used 4.4 vCPU-hours.", "A calculation may also rest on runs that weren't added for it."]}}